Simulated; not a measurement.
{"formula": "Ba6As2ON", "space_group": "P2_1/c", "property": "orbital make-up of the electronic states", "method": {"name": "r²SCAN+rVV10, with Löwdin's projections of the states", "program": "our DFT code", "known_error": "In our tests on 61 crystals, our DFT code and VASP agreed within 0.05 eV on a centre and 1 point on a share nine times in ten, but another choice of orbitals often changes a share by 10 to 60% of itself, and typically moves a centre by 0.1 eV, or by 0.3 for an early metal's d and 0.7 for a metal's p."}, "notes": ["Our DFT code projects the states on free atoms' orbitals, made orthogonal by Löwdin's method, and our own script averages over energy, so counts and shares are approximate.", "A shell's centre is the mean energy of the middle 80% of its filled states, over all its element's atoms, and its marks are the means around their 10% and 90% points. Its count includes its share of the bonds, so a formally empty shell has one too.", "What a shell has below the lowest energy that is counted, as in the 2s bands of N, O and F, is left out, so its count can be short.", "Energies are from the Fermi level, and states are counted down to −12 eV, or −17 for Ba 5p and As 4s. A shell may have gaps between its marks, so its centre is a mean and needn't be a level. Weight in a distant band can pull a mark far out, and the centre too.", "Densities of states are of both spins, and are converged to about 5%, except beside narrow peaks and in dips. Those at the Fermi level are averaged over about 0.1 eV, so beside a steep edge they take in its tail.", "The rest of the states lies in shells that aren't named, such as most elements' outer s, or in no orbital, as between the atoms. Most metals' empty p shells aren't projected on, so their neighbours' counts and shares take in part of that weight.", "The empty d shell of Ba is projected on for the shares, and not for the counts.", "The d shell of Ba is wide enough to take in part of the neighbours' states, so its weight at the Fermi level can be too high.", "These states are calculated without spin–orbit coupling, which would split Ba 5p."], "values": {"filled_shells": {"Ba 5p": {"electrons_per_atom": 5.9, "centre_eV": -14.58, "lower_mark_eV": -15.2, "upper_mark_eV": -13.8}, "As 4s": {"electrons_per_atom": 1.8, "centre_eV": -10.6, "lower_mark_eV": -11.3, "upper_mark_eV": -10.5}, "As 4p": {"electrons_per_atom": 4.7, "centre_eV": -2.68, "lower_mark_eV": -3.2, "upper_mark_eV": -2.3}, "O 2p": {"electrons_per_atom": 5.3, "centre_eV": -4.32, "lower_mark_eV": -4.5, "upper_mark_eV": -3.6}, "N 2p": {"electrons_per_atom": 4.8, "centre_eV": -2.27, "lower_mark_eV": -3.0, "upper_mark_eV": -2.1}}, "states_at_the_fermi_level_per_eV_per_atom": 0.42, "mean_states_per_eV_per_atom_in_ranges_from_the_fermi_level": {"−1.5 to 0 eV": 0.067, "−0.3 to 0 eV": 0.28, "0 to 0.3 eV": 0.62, "0 to 1.5 eV": 0.92}, "shares_at_the_fermi_level_percent": {"Ba 5d": 89, "As 4p": 2, "As 4s": 1, "the rest": 7}, "states_at_the_fermi_level_per_eV_per_atom_of_its_element": {"Ba 5d": 0.63, "As 4s": 0.016, "As 4p": 0.047, "O 2p": 0.01, "N 2p": 0.02}}, "structure": {"cell": {"a": 7.488, "b": 7.564, "c": 13.017, "beta": 125.18}, "sites": [["Ba", "4e", 0.1824, 0.0131, 0.2511], ["Ba", "4e", 0.2477, 0.7082, 0.037], ["Ba", "4e", 0.3275, 0.2103, 0.0349], ["As", "4e", 0.2603, 0.0395, 0.75], ["O", "2a", 0, 0, 0], ["N", "2d", 0.5, 0, 0.5]], "relaxed_in": "r²SCAN+rVV10", "starting_structure": "a calculated one from the Alexandria database"}, "ground_state": {"method": "r²SCAN+rVV10", "program": "our DFT code", "energy_above_hull_meV_per_atom": 44, "magnetic_order": "none"}, "notes_on_the_results": {"notes": ["Within 1.5 eV of the Fermi level the density of states, per eV and atom and averaged over about 0.1 eV, is highest (1.15) at +1.10 eV. Unaveraged, it is under 0.002, as in a gap or a very light band, from about −1.93 to −0.58 eV."]}, "run_times": {"this_property": ["Our DFT code, r²SCAN+rVV10 single point with density of states, 2 runs (20 atoms, 100 k-points, 567-point k-mesh for the density of states): 2.3 to 2.7 min each on 16 vCPUs (Intel Xeon).", "Of these, the runs added for the analysis of the shells (methods run: r²SCAN+rVV10) used 37 vCPU-minutes.", "Of these, the runs added for the analysis of the Fermi level (methods run: r²SCAN+rVV10) used 43 vCPU-minutes.", "A calculation may also rest on runs that weren't added for it."]}}